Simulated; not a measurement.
{"material": "Cmcm V₂B₃(111) on P-3m1 Sb₂Te(0001)", "family": "joints between two conductors", "design": {"substrate": "Sb2Te", "film": "V2B3", "fit": 1}, "method": "One abrupt interface between two stoichiometric slabs in vacuum, at 0 K, with the film strained to the substrate. Indices are on the axes of each space group's standard setting. Each crystal was relaxed beforehand in r²SCAN+rVV10 in VASP. The learned potential PET-MAD ranked its faces and endings, and with D3 chose the arrangement, and but for magnetic metals and some other magnets set the film's thinning and inner displacements and each slab's far face, which DFT holds as they are. r²SCAN+rVV10 in our DFT code (PAW, 480 eV, dipole correction) relaxed up to 6 Å on each side of the interface, and the same atoms of each slab alone, for up to three pairs of endings. The values are those of the pair with the highest work of separation less the cost of its two cuts, which is the potential's less what the bare slabs gain in DFT.", "check_against_measurements": {"summary": "The works were compared with published values for 30 pairs. The 6 pairs of solid elements, whose values rest on estimated surface energies, were 0.27 J/m² off (root mean square), but the 24 of a metal on a carbide, nitride or boride, mostly measured as liquid drops and then raised by 28% (the median by which the solid metals' calculated surface energies exceed their liquids' measured surface tensions), were 1.3 J/m² too high on average, and their differences hardly beat predicting none (1.15 against 1.26 J/m²). The work functions of 41 faces, nearly all of elements, were 0.31 eV off, and 0.11 eV too low on average. Works between other compounds, and the distance, are unchecked. About a fifth of the library was added after this comparison: most of its magnets, ordered alloys and semimetals, every crystal of over 24 atoms, and those with Pr, Nd or a noble gas.", "properties": {"work of separation": {"bar": "missed, with an error in a change of 1.18 J/m², against a bar of 0.45 and 1.44 for predicting no change", "least_change_taken_as_resolved": "1.45 J/m²"}, "contact potential": {"bar": "missed, with an error in a change of 0.41 eV, against a bar of 0.30 and 0.82 for predicting no change", "least_change_taken_as_resolved": "0.45 eV"}}}, "warnings": ["Nothing tests how far the two crystals would react in time, or whether this interface could be grown. Other faces, endings or oxygen contents can give very different values."], "caution": "Some of these results are doubtful; see the notes after them.", "substrate": {"formula": "Sb2Te", "space_group": "P-3m1", "lattice_lengths_A": [4.316, 4.316, 17.768], "face": "(0001)", "cells_in_the_ending": 1, "outer_planes_before_relaxing": "Sb, Sb at 1.5 Å", "on_the_relaxed_bare_face": "each element's outermost atom lies at a depth of 0.0 Å for Sb and 7.9 Å for Te", "bare_work_function_eV": 4.33}, "film": {"formula": "V2B3", "space_group": "Cmcm", "lattice_lengths_A": [3.02, 18.328, 2.968], "face": "(111)", "cells_in_the_ending": 1, "outer_planes_before_relaxing": "V₂B, B at 0.3 Å, VB₂ at 0.8 Å, VB₂ at 1.6 Å", "on_the_relaxed_bare_face": "each element's outermost atom lies at a depth of 0.0 Å for B and 0.1 Å for V", "note": "The lattice lengths are the unstrained crystal's, and the bare levels the strained film's.", "bare_work_function_eV": 4.85}, "fit": "2 cells of V₂B₃(111) on 5 of Sb₂Te(0001), with [10-1] along [11-20], in 80.7 Å² and 145 atoms; the film is strained by +1.9% and +1.3% in the plane and −0.3% along its normal", "values": {"work_of_separation_J_per_m2": 1.26, "shortest_distance_across_A": 2.24, "contact_potential_eV": 0.52}, "standard_errors": {"work_of_separation_J_per_m2": 0.01, "contact_potential_eV": 0.08, "shortest_distance_across_A": 0.08}, "definitions": {"work_of_separation_J_per_m2": "The energy to part the interface into two relaxed slabs, with the film still strained.", "shortest_distance_across_A": "The shortest distance between an atom of the substrate and one of the film.", "contact_potential_eV": "The film's work function less the substrate's, on the bare faces that join.", "standard_errors": "Rough allowances for tied endings, a field in a slab, charge in r²SCAN's bands or a semimetal's gap on the k-mesh. They aren't statistical, and leave out the method's own error."}, "search": ["the learned potential PET-MAD, with D3's dispersion, relaxed 96 placings of 6 pairs of endings, and has a work of separation of 1.51 J/m² for this one", "Sb₂Te ends, before relaxing and in one cell of its face, in Sb, Sb at 1.5 Å", "V₂B₃ ends, before relaxing and in one cell of its face, in V₂B, B at 0.3 Å, VB₂ at 0.8 Å, VB₂ at 1.6 Å"], "other_endings": ["in the same DFT with V₂B₃ ending in VB₂, V₂B at 0.7 Å, B at 0.9 Å, VB₂ at 1.4 Å, which ranks 0.01 J/m² behind: contact potential +0.45 eV and work of separation 1.25 J/m², with a bare work function of 4.79 eV for V₂B₃ and B–Sb nearest across (its joined cell's furthest atom, of Sb, moved 2.96 Å; less sure, for a rearranged joined cell)", "in the same DFT with Sb₂Te ending in Te, Sb at 1.7 Å, which ranks 0.22 J/m² behind: contact potential +0.45 eV and work of separation 1.04 J/m², with a bare work function of 4.41 eV for Sb₂Te and B–Te nearest across (its joined cell's furthest atom, of Sb, moved 2.26 Å; less sure, for a rearranged joined cell)", "another pair of endings ties with the first, in this ranking or in the potential's alone, so its values could have come first"], "bonding": "shortest distance across 2.24 Å (B–Sb, the film's atom first); contacts within 1.17 times their covalent radii and 0.7 Å of both atoms' shortest: B–Sb 6.2 per nm² at 2.24–2.46 Å, V–Sb 12.4 per nm² at 2.65–2.98 Å", "structure": {"cell_A": [[4.316, 0.0, 0.0], [-2.158, 18.688, 0.0], [0.0, 0.0, 40.32]], "symbols": "Te Sb Te Sb Te Sb Sb Sb Sb Te Sb Te Sb Te Sb Sb Sb Sb Te Sb Te Sb Te Sb Sb Sb Sb Te Sb Te Sb Te Sb Sb Sb Sb Te Sb Te Sb Te Sb Sb Sb Sb B V B B V B B V V B B V B B V B B V V B B V B B V B B V V B B V B B V B B V V B B V B B V B B V V B B V B B V B B V V B B V B B V B B V V B B V B B V B B V V B B V B B V B B V V B B V B B V B B V V B", "substrate_atoms": 45, "positions_from_the_learned_potential_A": [[0.0, 2.49, 6.74], [2.16, 1.25, 8.42], [0.0, 0.0, 10.38], [0.0, 2.49, 12.3], [2.16, 1.25, 13.99], [0.0, 0.0, 16.54], [0.02, 2.52, 18.13], [2.18, 1.14, 20.03], [-1.99, 18.61, 21.72], [2.16, 6.23, 6.74], [0.0, 4.99, 8.42], [2.16, 3.74, 10.38], [2.16, 6.23, 12.3], [0.0, 4.98, 13.99], [2.16, 3.74, 16.54], [2.13, 6.21, 18.09], [-0.2, 4.93, 20.34], [1.93, 3.49, 21.73], [0.0, 9.97, 6.74], [2.16, 8.73, 8.42], [0.0, 7.48, 10.38], [0.0, 9.97, 12.3], [2.16, 8.72, 13.99], [0.0, 7.48, 16.54], [0.0, 9.97, 18.06], [0.16, 8.91, 21.81], [2.69, 6.49, 22.61], [2.16, 13.71, 6.74], [0.0, 12.46, 8.42], [2.16, 11.21, 10.38], [2.16, 13.7, 12.3], [0.0, 12.46, 13.99], [2.16, 11.21, 16.54], [2.14, 13.7, 18.08], [0.04, 12.79, 20.22], [2.14, 11.2, 21.48], [0.0, 17.44, 6.74], [2.16, 16.2, 8.42], [0.0, 14.95, 10.38], [0.0, 17.44, 12.3], [2.16, 16.2, 13.99], [0.0, 14.95, 16.54], [0.04, 17.44, 18.06], [-1.75, 16.03, 20.4], [0.45, 14.95, 22.04], [-0.42, 16.74, 33.58], [1.65, 17.55, 33.35], [-0.42, 18.39, 33.38], [-0.42, 4.65, 32.84], [1.67, 5.58, 32.67], [-1.56, 15.68, 32.89], [0.63, 0.61, 32.42], [2.78, 1.21, 32.17], [0.62, 2.94, 31.99], [2.78, 3.59, 32.09], [1.77, 16.46, 31.52], [-0.4, 17.32, 31.38], [1.77, 18.21, 31.33], [1.77, 4.39, 30.81], [-0.39, 5.28, 30.66], [0.69, 15.47, 30.58], [2.85, 0.33, 30.19], [0.7, 1.02, 30.13], [2.86, 2.66, 29.96], [0.7, 3.34, 29.87], [-0.36, 16.23, 29.43], [1.81, 17.08, 29.33], [-0.36, 17.96, 29.24], [-0.34, 4.15, 28.7], [1.82, 5.02, 28.61], [-1.41, 15.23, 28.51], [0.74, 0.09, 28.11], [2.91, 0.76, 28.03], [0.75, 2.41, 27.86], [2.91, 3.09, 27.79], [1.85, 15.97, 27.34], [-0.31, 16.83, 27.25], [1.86, 17.7, 27.15], [1.86, 3.91, 26.63], [-0.3, 4.78, 26.53], [1.86, 5.64, 26.41], [0.78, 18.51, 26.02], [0.8, 0.53, 25.95], [2.95, 2.17, 25.79], [0.78, 2.87, 25.7], [-0.26, 15.72, 25.16], [1.91, 16.59, 25.21], [-0.24, 17.43, 24.96], [-0.25, 3.7, 24.42], [1.9, 4.49, 24.52], [-0.25, 5.4, 24.29], [-1.31, 18.32, 23.97], [3.01, 0.34, 23.92], [0.88, 1.92, 23.76], [3.05, 2.54, 23.66], [0.66, 7.4, 33.58], [2.73, 8.2, 33.35], [0.66, 9.05, 33.38], [-1.5, 13.99, 32.84], [0.59, 14.92, 32.67], [-0.48, 6.33, 32.89], [-0.45, 9.95, 32.42], [1.7, 10.56, 32.17], [-0.46, 12.28, 31.99], [1.7, 12.93, 32.09], [2.85, 7.12, 31.52], [0.68, 7.98, 31.38], [2.85, 8.86, 31.33], [0.69, 13.74, 30.81], [-1.47, 14.62, 30.66], [1.77, 6.13, 30.58], [1.78, 9.67, 30.19], [-0.38, 10.36, 30.13], [1.78, 12.01, 29.96], [-0.38, 12.68, 29.87], [0.72, 6.88, 29.43], [2.89, 7.74, 29.33], [0.72, 8.62, 29.24], [-1.42, 13.5, 28.7], [0.74, 14.36, 28.61], [-0.34, 5.89, 28.51], [-0.33, 9.44, 28.12], [1.84, 10.11, 28.03], [-0.32, 11.76, 27.85], [1.84, 12.43, 27.78], [2.93, 6.63, 27.36], [0.78, 7.5, 27.27], [2.94, 8.37, 27.17], [0.78, 13.24, 26.61], [-1.37, 14.1, 26.53], [0.78, 14.98, 26.4], [1.89, 9.17, 26.03], [-0.26, 9.87, 25.96], [1.89, 11.5, 25.76], [-0.28, 12.19, 25.66], [0.82, 6.38, 25.2], [3.0, 7.26, 25.26], [0.85, 8.1, 25.05], [-1.32, 13.02, 24.4], [0.84, 13.84, 24.5], [-1.39, 14.72, 24.36], [-0.2, 8.97, 24.03], [1.97, 9.56, 23.88], [-0.21, 11.22, 23.68], [1.92, 11.9, 23.63]], "relaxed_positions_A": [[0.0, 2.49, 6.74], [2.16, 1.25, 8.42], [0.0, 0.0, 10.38], [0.0, 2.49, 12.3], [2.16, 1.25, 13.99], [0.0, 0.0, 16.54], [-0.0, 2.51, 18.15], [2.2, 1.11, 20.07], [-2.06, 18.6, 21.74], [2.16, 6.23, 6.74], [0.0, 4.99, 8.42], [2.16, 3.74, 10.38], [2.16, 6.23, 12.3], [0.0, 4.98, 13.99], [2.16, 3.74, 16.54], [2.16, 6.21, 18.08], [-0.24, 4.93, 20.43], [1.9, 3.46, 21.76], [0.0, 9.97, 6.74], [2.16, 8.73, 8.42], [0.0, 7.48, 10.38], [0.0, 9.97, 12.3], [2.16, 8.72, 13.99], [0.0, 7.48, 16.54], [-0.0, 9.96, 18.07], [0.16, 8.92, 21.88], [2.62, 6.42, 22.69], [2.16, 13.71, 6.74], [0.0, 12.46, 8.42], [2.16, 11.21, 10.38], [2.16, 13.7, 12.3], [0.0, 12.46, 13.99], [2.16, 11.21, 16.54], [2.16, 13.7, 18.09], [0.07, 12.79, 20.21], [2.19, 11.17, 21.5], [0.0, 17.44, 6.74], [2.16, 16.2, 8.42], [0.0, 14.95, 10.38], [0.0, 17.44, 12.3], [2.16, 16.2, 13.99], [0.0, 14.95, 16.54], [-0.01, 17.43, 18.04], [-1.72, 16.04, 20.46], [0.43, 14.93, 22.06], [-0.39, 16.72, 33.64], [1.68, 17.53, 33.42], [-0.39, 18.37, 33.45], [-0.39, 4.63, 32.91], [1.69, 5.56, 32.74], [-1.53, 15.66, 32.96], [0.66, 0.59, 32.48], [2.81, 1.19, 32.24], [0.65, 2.92, 32.06], [2.81, 3.57, 32.16], [1.8, 16.44, 31.59], [-0.37, 17.3, 31.44], [1.8, 18.19, 31.4], [1.8, 4.37, 30.87], [-0.36, 5.26, 30.73], [0.72, 15.45, 30.65], [2.88, 0.31, 30.26], [0.73, 1.0, 30.19], [2.89, 2.64, 30.02], [0.73, 3.32, 29.93], [-0.33, 16.21, 29.5], [1.84, 17.06, 29.4], [-0.33, 17.94, 29.31], [-0.31, 4.13, 28.77], [1.85, 5.0, 28.67], [-1.39, 15.21, 28.57], [0.78, 0.07, 28.17], [2.94, 0.74, 28.1], [0.78, 2.39, 27.93], [2.94, 3.07, 27.85], [1.88, 15.95, 27.4], [-0.28, 16.82, 27.31], [1.89, 17.68, 27.22], [1.88, 3.89, 26.68], [-0.28, 4.76, 26.57], [1.88, 5.62, 26.47], [0.81, 18.49, 26.09], [0.84, 0.52, 26.02], [2.98, 2.13, 25.84], [0.81, 2.84, 25.75], [-0.23, 15.71, 25.22], [1.96, 16.58, 25.26], [-0.19, 17.42, 25.01], [-0.21, 3.66, 24.44], [1.92, 4.46, 24.57], [-0.23, 5.37, 24.36], [-1.28, 18.31, 24.03], [3.07, 0.3, 23.99], [0.89, 1.88, 23.79], [3.06, 2.49, 23.7], [0.69, 7.38, 33.64], [2.76, 8.18, 33.42], [0.68, 9.03, 33.45], [-1.47, 13.97, 32.91], [0.62, 14.91, 32.74], [-0.45, 6.31, 32.96], [-0.42, 9.93, 32.48], [1.73, 10.54, 32.24], [-0.43, 12.26, 32.06], [1.73, 12.91, 32.16], [2.88, 7.1, 31.59], [0.7, 7.96, 31.44], [2.88, 8.84, 31.4], [0.72, 13.72, 30.87], [-1.44, 14.6, 30.73], [1.8, 6.11, 30.65], [1.8, 9.65, 30.26], [-0.35, 10.34, 30.19], [1.81, 11.99, 30.02], [-0.35, 12.66, 29.93], [0.75, 6.86, 29.5], [2.92, 7.72, 29.4], [0.75, 8.6, 29.31], [-1.39, 13.48, 28.77], [0.77, 14.34, 28.67], [-0.31, 5.87, 28.57], [-0.3, 9.42, 28.18], [1.87, 10.09, 28.1], [-0.29, 11.74, 27.91], [1.86, 12.41, 27.84], [2.96, 6.61, 27.41], [0.8, 7.48, 27.32], [2.97, 8.35, 27.23], [0.8, 13.22, 26.68], [-1.35, 14.08, 26.59], [0.8, 14.96, 26.46], [1.9, 9.16, 26.08], [-0.24, 9.86, 26.01], [1.9, 11.48, 25.8], [-0.27, 12.17, 25.71], [0.85, 6.36, 25.25], [3.03, 7.24, 25.3], [0.87, 8.08, 25.11], [-1.3, 13.01, 24.45], [0.84, 13.82, 24.56], [-1.37, 14.71, 24.43], [-0.21, 8.95, 24.09], [1.97, 9.56, 23.92], [-0.2, 11.22, 23.72], [1.91, 11.91, 23.66]], "largest_force_eV_per_A": 0.025}, "notes_on_the_results": {"warnings": ["Sb₂Te has few states at its Fermi level, which its faces, strain or doping can therefore move, and it's calculated without spin–orbit coupling. On this k-mesh its slab shows a gap of 0.15 eV, within which that level is unsure, and the standard errors allow half of it.", "The joined cell has rearranged, moving an atom of Sb in Sb₂Te by 2.5 Å, and another search could end elsewhere."]}, "run_times": ["structure search with the learned potential PET-MAD and D3 (145 atoms): 408 s on 16 vCPUs (AMD EPYC).", "r²SCAN+rVV10 relaxation of a slab in our DFT code, 7 runs (45 to 145 atoms): 89 to 685 s each on 16 vCPUs (Intel Xeon).", "r²SCAN+rVV10 single point of a slab in our DFT code, 3 runs (145 atoms): 447 to 577 s each on 60 vCPUs (AMD EPYC, Intel Xeon).", "r²SCAN+rVV10 single point of a slab in our DFT code, 4 runs (45 to 100 atoms): 251 to 481 s each on 16 vCPUs (Intel Xeon)."]}